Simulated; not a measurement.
{"material": "amorphous SiO₂/largely crystalline HfO₂ with an oxide layer of 75% Pr and 25% Sc", "family": "dipole layers between amorphous silica and largely crystalline hafnia", "design": {"dopant": "Pr", "codopant": "Sc", "share": 25}, "added_cations_1e14_per_cm2": {"Pr": 5.44, "Sc": 1.81}, "method": "Learned potentials made this structure. NEP89 quenched the two films, and PET-MAD relaxed them, and then, with every mass set to 25 u, melted the middle of the stack at 5000 K, held it at 3200 K for 4.5 ps, cooled it to 1400 K in 9 ps and then to 100 K, and relaxed it. r²SCAN in our DFT code at 500 eV (PAW, Γ point, dipole correction) then relaxed it for up to 12 steps, towards 0.12 eV/Å. Atoms tagged 0 stayed where the potentials put them, and those tagged 2 moved as one body. The undoped stacks' and crystalline oxides' values were calculated beforehand in our DFT code, with the same PAW files. A threshold shift is the vacuum step of a blank, which is the same stack with a layer of HfO₂, less this stack's. The learned potential is poor for open 4f shells, so it melted La in place of Pr, and only the DFT relaxation tells the two apart. There Pr is trivalent, with its 4f electrons held in the core, so their levels are left out of the gap.", "check_against_measurements": "This method missed its check: for six elements, differences between mean shifts were 0.32 V off, where 0.25 was allowed and predicting no change gives 0.44. That supports a large change's direction, and not its size. The other quantities are unchecked. No measured shift was compared for Pr. Measured with Sc alone, in other stacks: −0.05 V for a whole film of its oxide, with fixed charge taken out (Adachi et al., ECS Transactions 11(4), 157, 2007).", "limits": "There is no silicon channel, gate metal or fixed charge, and the layer was put at the interface by hand. The potentials have no explicit long-range electrostatics. PET-MAD's energies favour large dipoles more than r²SCAN's do, so it probably exaggerates differences between layers. The slab's free faces can set its gap. The melt's height is fixed by an assumed volume for each oxide, which the added thickness mostly repeats.", "note": "This is one small glass. Its step scatters from glass to glass by 0.6 to 1.2 V, depending on the layer, so only the mean of many is a prediction. A state's shares are as our DFT code divides it among the atoms, and another division would give other shares.", "caution": "Some of these results are doubtful; see the notes after them.", "zero_of_the_shifts": "The blank only adds HfO₂ to HfO₂, which should shift nothing, yet its vacuum step lies 0.26 ± 0.05 V from that of the stack with no layer, for an unknown cause. So the zero of these shifts is unsure by about that much, and those from the blank were mostly more negative than the measured ones.", "threshold_shift_of_all_cells_V": {"mean": -0.651, "standard_error": 0.072, "cells": 128, "mean_from_the_stack_with_no_layer": -0.387}, "r2SCAN": {"vacuum_step_hafnia_less_silica_eV": -1.485, "slab_gap_eV": 4.035, "highest_filled_state_shares": {"O": 0.95, "Si": 0.01, "Hf": 0.03, "Pr": 0.01, "Sc": 0.0}, "lowest_empty_state_shares": {"O": 0.39, "Si": 0.0, "Hf": 0.61, "Pr": 0.0, "Sc": 0.0}, "threshold_shift_V": 0.487, "largest_force_left_eV_per_angstrom": 0.085, "dopants": {"Pr": {"effective_coordination_number": 5.54, "oxygen_bond_angstrom": 2.409, "share_of_its_oxygens_on_Si": 0.32, "share_of_its_oxygens_on_Hf": 0.76}, "Sc": {"effective_coordination_number": 5.81, "oxygen_bond_angstrom": 2.142, "share_of_its_oxygens_on_Si": 0.0, "share_of_its_oxygens_on_Hf": 1.0}}, "Si_O_Si_bridges": 43, "oxygens_on_one_Si": 10, "O_O_bonds": 0}, "structure_from_the_learned_potentials": {"cell_angstrom": [10.5, 10.5, 30.0], "elements": "O O Si Si Si Si O Si O O O Si O O O O O O O O Si Si Si Si O O O O O O O Si O O O O O O Si O Si O O O Si Si Si Si O O Si Si Si O O O Si O O O O O O Si Si Si O O O O O O Hf O O O Hf O Hf O O Hf Hf O Hf O O O O Hf O Hf Hf O O O O O O O O O O O O O O O O Hf O O Hf Hf O Hf O O O O Hf Hf Hf O Hf Hf Hf Hf O O O O O O Hf O O O O Hf Hf O O Hf Pr O Pr O O O O Sc Sc O O O O O O O Pr Pr Pr Pr", "tags": "01000011111001110101001001000010001001101101101111101111101100010011000011211122222122212221112211222121211111121222211212121221121122211211212111111111111111111111", "positions_angstrom": [[1.488, 1.186, 7.273], [3.591, 1.476, 10.239], [5.208, 3.607, 6.617], [2.001, 6.512, 8.838], [0.108, 1.765, 7.967], [2.524, 10.424, 7.047], [4.254, 7.026, 14.862], [5.526, 9.357, 11.778], [2.614, 3.914, 11.032], [1.144, 9.714, 11.576], [3.407, 5.909, 12.637], [10.142, 4.735, 8.267], [2.964, 9.984, 8.566], [9.416, 10.484, 10.948], [10.5, 7.784, 13.18], [5.466, 10.302, 13.081], [0.076, 7.246, 5.473], [7.665, 3.791, 13.979], [6.92, 10.474, 6.485], [7.867, 1.598, 9.794], [5.449, 0.636, 6.819], [6.545, 5.991, 6.758], [3.243, 5.404, 11.116], [3.738, 6.014, 6.482], [5.057, 3.62, 8.233], [6.663, 3.845, 10.275], [7.717, 6.801, 6.002], [5.443, 2.107, 6.14], [2.614, 6.814, 5.649], [1.752, 9.341, 6.115], [2.392, 6.639, 10.397], [5.653, 4.68, 9.296], [9.348, 0.839, 7.458], [1.266, 7.563, 7.842], [4.478, 9.534, 10.56], [9.539, 5.99, 7.447], [3.376, 6.123, 8.067], [6.909, 9.808, 11.022], [8.135, 3.172, 10.238], [9.103, 8.836, 6.588], [8.976, 7.268, 13.46], [0.387, 1.405, 9.518], [10.342, 3.314, 7.487], [8.749, 3.202, 11.749], [3.782, 7.331, 13.335], [9.23, 7.217, 6.402], [2.86, 2.335, 11.48], [8.935, 4.206, 13.037], [4.665, 5.36, 10.349], [9.068, 4.192, 9.384], [0.457, 0.582, 10.955], [4.172, 0.146, 9.444], [1.058, 9.034, 13.074], [5.094, 7.924, 12.489], [1.095, 2.59, 15.569], [9.69, 9.457, 16.94], [0.552, 4.115, 15.25], [7.96, 9.428, 8.682], [1.355, 1.701, 11.755], [7.841, 8.3, 13.069], [6.523, 4.466, 6.191], [3.907, 4.44, 6.054], [3.986, 0.092, 6.299], [8.04, 10.445, 10.072], [1.427, 7.761, 6.225], [8.323, 10.082, 7.256], [3.825, 2.332, 12.757], [8.717, 7.052, 15.104], [5.176, 6.732, 6.292], [1.083, 5.178, 8.878], [6.45, 5.825, 8.409], [5.37, 0.556, 8.439], [7.673, 1.689, 20.495], [5.303, 5.383, 16.797], [7.578, 4.196, 22.704], [9.741, 7.706, 19.213], [9.203, 9.66, 18.935], [9.293, 5.675, 20.875], [7.579, 7.977, 24.083], [0.583, 6.73, 22.502], [4.078, 4.202, 22.714], [5.829, 5.312, 22.988], [4.076, 7.98, 24.089], [7.377, 8.63, 19.585], [5.829, 0.068, 22.996], [0.578, 4.201, 22.714], [9.328, 1.431, 24.476], [1.922, 0.118, 16.808], [2.327, 1.436, 24.483], [4.078, 2.732, 24.107], [5.828, 1.433, 24.474], [0.575, 6.641, 20.347], [7.698, 6.758, 20.19], [2.425, 0.245, 20.863], [2.328, 9.128, 24.52], [2.328, 3.88, 24.527], [0.594, 10.35, 19.084], [6.758, 3.326, 20.019], [9.325, 3.876, 24.525], [0.581, 9.455, 22.704], [4.071, 1.482, 22.521], [5.816, 5.928, 20.583], [2.327, 6.685, 24.467], [4.26, 3.096, 19.044], [7.577, 1.478, 22.518], [7.556, 5.723, 18.498], [3.846, 5.716, 18.806], [7.055, 3.365, 17.378], [3.953, 0.478, 18.649], [3.344, 6.006, 16.52], [9.471, 2.625, 20.388], [4.066, 6.731, 22.503], [0.207, 0.559, 15.956], [0.58, 7.978, 24.088], [5.83, 9.124, 24.515], [2.328, 0.074, 23.001], [7.578, 9.451, 22.697], [2.31, 5.503, 20.87], [5.799, 0.537, 20.779], [4.077, 9.455, 22.704], [3.943, 1.541, 20.404], [0.578, 2.731, 24.108], [2.344, 4.129, 19.168], [9.329, 6.681, 24.456], [0.69, 1.464, 20.347], [9.328, 5.312, 22.988], [2.328, 5.318, 22.992], [3.853, 6.982, 20.343], [4.442, 8.47, 19.224], [5.831, 3.878, 24.526], [2.304, 7.592, 17.212], [2.053, 7.987, 20.089], [5.826, 6.684, 24.454], [0.58, 1.483, 22.521], [7.578, 2.729, 24.104], [1.018, 2.616, 18.642], [9.269, 0.138, 20.855], [9.327, 9.121, 24.513], [5.44, 2.114, 15.629], [5.761, 4.542, 18.724], [9.33, 0.068, 22.997], [8.793, 5.8, 12.728], [7.576, 6.724, 22.5], [7.174, 1.366, 16.613], [3.343, 1.984, 16.649], [2.329, 2.782, 20.737], [0.087, 7.106, 16.705], [1.567, 5.441, 15.364], [7.664, 0.685, 18.715], [2.539, 8.38, 13.334], [0.596, 10.093, 14.227], [5.825, 9.851, 18.896], [2.483, 9.456, 18.593], [10.365, 3.988, 13.756], [6.18, 10.068, 16.935], [9.212, 1.718, 16.752], [9.813, 4.669, 16.228], [0.717, 5.414, 18.755], [2.793, 4.154, 17.147], [7.519, 0.625, 14.797], [9.368, 3.686, 18.339], [7.305, 5.136, 15.796], [5.992, 2.033, 13.403], [6.599, 9.051, 14.793]]}, "structure_after_r2SCAN": {"cell_angstrom": [10.5, 10.5, 30.0], "elements": "O O Si Si Si Si O Si O O O Si O O O O O O O O Si Si Si Si O O O O O O O Si O O O O O O Si O Si O O O Si Si Si Si O O Si Si Si O O O Si O O O O O O Si Si Si O O O O O O Hf O O O Hf O Hf O O Hf Hf O Hf O O O O Hf O Hf Hf O O O O O O O O O O O O O O O O Hf O O Hf Hf O Hf O O O O Hf Hf Hf O Hf Hf Hf Hf O O O O O O Hf O O O O Hf Hf O O Hf Pr O Pr O O O O Sc Sc O O O O O O O Pr Pr Pr Pr", "tags": "01000011111001110101001001000010001001101101101111101111101100010011000011211122222122212221112211222121211111121222211212121221121122211211212111111111111111111111", "positions_angstrom": [[1.488, 1.186, 7.273], [3.625, 1.48, 10.23], [5.208, 3.607, 6.617], [2.001, 6.512, 8.838], [0.108, 1.765, 7.967], [2.524, 10.424, 7.047], [4.514, 7.115, 14.697], [5.56, 9.378, 11.712], [2.622, 3.894, 11.061], [1.228, 9.653, 11.315], [3.525, 5.907, 12.607], [10.142, 4.735, 8.267], [2.964, 9.984, 8.566], [9.448, 10.532, 10.921], [10.777, 7.656, 12.97], [5.468, 10.239, 13.069], [0.076, 7.246, 5.473], [7.891, 3.7, 13.819], [6.92, 10.474, 6.485], [7.898, 1.616, 9.663], [5.449, 0.636, 6.819], [6.545, 5.991, 6.758], [3.246, 5.384, 11.111], [3.738, 6.014, 6.482], [5.057, 3.62, 8.233], [6.667, 3.822, 10.273], [7.717, 6.801, 6.002], [5.443, 2.107, 6.14], [2.614, 6.814, 5.649], [1.752, 9.341, 6.115], [2.392, 6.62, 10.401], [5.653, 4.68, 9.296], [9.348, 0.839, 7.458], [1.266, 7.563, 7.842], [4.487, 9.511, 10.527], [9.539, 5.99, 7.447], [3.376, 6.123, 8.067], [6.891, 10.031, 11.009], [8.145, 3.166, 10.149], [9.103, 8.836, 6.588], [9.211, 7.221, 13.178], [0.41, 1.467, 9.517], [10.342, 3.314, 7.487], [8.862, 3.107, 11.603], [3.98, 7.353, 13.189], [9.23, 7.217, 6.402], [2.916, 2.316, 11.494], [9.134, 4.13, 12.852], [4.662, 5.344, 10.338], [9.02, 4.246, 9.332], [0.51, 0.58, 10.902], [4.172, 0.146, 9.444], [1.25, 8.972, 12.815], [5.302, 7.868, 12.316], [1.369, 2.575, 15.268], [9.976, 9.399, 16.584], [0.829, 4.097, 14.948], [7.96, 9.428, 8.682], [1.425, 1.639, 11.759], [8.154, 8.279, 12.678], [6.523, 4.466, 6.191], [3.907, 4.44, 6.054], [3.986, 0.092, 6.299], [8.082, 10.486, 10.032], [1.427, 7.761, 6.225], [8.323, 10.082, 7.256], [3.932, 2.317, 12.728], [8.889, 7.092, 14.825], [5.176, 6.732, 6.292], [1.083, 5.178, 8.878], [6.45, 5.825, 8.409], [5.37, 0.556, 8.439], [7.998, 1.607, 20.119], [5.599, 5.358, 16.494], [7.907, 4.106, 22.316], [10.074, 7.632, 18.827], [9.508, 9.585, 18.566], [9.626, 5.59, 20.493], [7.907, 7.887, 23.695], [0.912, 6.64, 22.113], [4.407, 4.111, 22.325], [6.158, 5.222, 22.599], [4.405, 7.89, 23.701], [7.698, 8.538, 19.198], [6.157, -0.022, 22.608], [0.907, 4.11, 22.325], [9.657, 1.341, 24.088], [2.214, 0.049, 16.43], [2.656, 1.346, 24.095], [4.407, 2.642, 23.719], [6.157, 1.343, 24.085], [0.903, 6.566, 19.965], [8.032, 6.67, 19.796], [2.761, 0.159, 20.48], [2.657, 9.038, 24.132], [2.657, 3.79, 24.138], [0.911, 10.266, 18.708], [7.106, 3.254, 19.653], [9.653, 3.786, 24.137], [0.91, 9.364, 22.315], [4.399, 1.392, 22.132], [6.145, 5.851, 20.166], [2.656, 6.595, 24.078], [4.585, 3.044, 18.688], [7.906, 1.388, 22.13], [7.941, 5.646, 18.102], [4.116, 5.675, 18.438], [7.368, 3.318, 17.043], [4.268, 0.425, 18.248], [3.63, 5.981, 16.263], [9.798, 2.52, 20.022], [4.395, 6.64, 22.115], [0.488, 0.521, 15.645], [0.909, 7.888, 23.7], [6.159, 9.034, 24.127], [2.657, -0.016, 22.613], [7.907, 9.361, 22.309], [2.622, 5.416, 20.491], [6.119, 0.442, 20.398], [4.405, 9.365, 22.315], [4.268, 1.454, 20.014], [0.907, 2.641, 23.72], [2.649, 4.046, 18.796], [9.658, 6.591, 24.067], [1.016, 1.382, 19.953], [9.657, 5.222, 22.599], [2.657, 5.228, 22.604], [4.16, 6.926, 19.97], [4.763, 8.399, 18.846], [6.16, 3.788, 24.138], [2.557, 7.575, 16.919], [2.376, 7.914, 19.738], [6.155, 6.594, 24.066], [0.909, 1.393, 22.132], [7.907, 2.639, 23.716], [1.339, 2.537, 18.263], [9.587, 0.037, 20.479], [9.656, 9.031, 24.125], [5.722, 2.053, 15.344], [6.071, 4.458, 18.365], [9.658, -0.022, 22.608], [8.977, 5.721, 12.527], [7.905, 6.634, 22.111], [7.482, 1.328, 16.262], [3.607, 1.92, 16.28], [2.656, 2.693, 20.362], [0.348, 7.026, 16.416], [1.832, 5.424, 15.088], [7.982, 0.612, 18.349], [2.766, 8.429, 13.098], [0.753, 10.057, 13.914], [6.149, 9.775, 18.528], [2.792, 9.377, 18.193], [10.612, 3.941, 13.47], [6.534, 10.001, 16.586], [9.511, 1.695, 16.451], [10.076, 4.674, 15.905], [1.015, 5.342, 18.367], [3.119, 4.093, 16.795], [7.822, 0.616, 14.437], [9.654, 3.628, 17.994], [7.613, 5.159, 15.529], [6.2, 1.972, 13.15], [6.937, 9.003, 14.491]]}, "notes_on_the_results": {"known_limit": "Where our DFT code holds a lanthanide's 4f shell in the core, it uses pslibrary's PAW files with an added f projector. That projector was set by agreement with VASP, so a repeat in VASP isn't wholly independent. "}, "run_times": ["melt and quench of 2 cells with the learned potential PET-MAD, 64 runs (164 atoms): 2,229 to 6,141 s each on 4 vCPUs (AMD EPYC, Intel Xeon).", "r²SCAN relaxation in our DFT code, 128 runs (164 atoms): 141 to 1,591 s each on 16 vCPUs (AMD EPYC, Intel Xeon).", "HSE06 single point in our DFT code, 4 runs (164 atoms): 401 to 1,098 s each on 16 vCPUs (AMD EPYC, Intel Xeon)."]}